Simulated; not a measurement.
{"formula": "Cs5SiP3", "space_group": "Pnma", "property": "effective masses", "method": {"name": "r²SCAN+rVV10 without spin–orbit coupling or phonons, as the bare bands' conductivity masses, averaged over each edge's carriers at 300 K", "program": "The DFT code and BoltzTraP2 26.3.1", "known_error": "In our tests against HSE06 with spin–orbit coupling, r²SCAN's mean masses were 8% off for the electrons of 12 semiconductors and 13% off for the holes of nine, which were mostly too light."}, "notes": ["A carrier's mass is the harmonic mean over directions.", "The distance to the next band is the least at one k-point, among the states within 0.1 eV of the edge.", "Coordinates of k are in the reciprocal axes of the conventional cell."], "caution": "The crystal's structure or ground state is in some doubt; see the notes after the results.", "values": {"electron_mass_mₑ": 1.7, "electron_masses_by_direction_mₑ": {"along b": 1.0, "along a": 1.4, "along c": 10}, "electron_density_of_states_mass_mₑ": 2.6, "effective_density_of_conduction_states_at_300_K_per_cm3": 1e+20, "conduction_bottom_at": "near k = (0, 0.47, 0)", "distance_to_the_next_conduction_band_eV": 0.0, "hole_mass_mₑ": 2.9, "hole_masses_by_direction_mₑ": {"along b": 1.8, "along a": 3.0, "along c": 7.1}, "hole_density_of_states_mass_mₑ": 4.0, "effective_density_of_valence_states_at_300_K_per_cm3": 2e+20, "valence_top_at": "near k = (0, 0, 0.33)", "distance_to_the_next_valence_band_eV": 0.0}, "structure": {"cell": {"a": 14.034, "b": 5.961, "c": 15.394}, "sites": [["Cs", "4c", 0.0468, 0.25, 0.1543], ["Cs", "4c", 0.0625, 0.25, 0.4529], ["Cs", "4c", 0.1199, 0.25, 0.6884], ["Cs", "4c", 0.2762, 0.25, 0.2966], ["Cs", "4c", 0.3543, 0.25, 0.5513], ["Si", "4c", 0.2604, 0.25, 0.9367], ["P", "4c", 0.1062, 0.25, 0.9152], ["P", "4c", 0.3066, 0.25, 0.0723], ["P", "4c", 0.3634, 0.25, 0.8292]], "relaxed_in": "r²SCAN+rVV10", "starting_structure": "a measured one from the Crystallography Open Database"}, "ground_state": {"method": "r²SCAN+rVV10", "program": "dft", "energy_above_hull_meV_per_atom": 0, "magnetic_order": "none"}, "notes_on_the_results": {"notes": ["The remaining notes are on the crystal's structure and ground state.", "At its size, the gap in r²SCAN+rVV10 is typically 20 to 40% too narrow, by our tests, and can be under half the real one."]}, "run_times": {"this_property": ["r²SCAN+rVV10 single point with band energies, 6 runs (36 atoms, 8 k-points): from 22 s (bands at 15 k-points) to 2.2 min (bands at 320 k-points) on 16 vCPUs (AMD EPYC), summing to 9.1 min.", "BoltzTraP2, band interpolation and Boltzmann transport (36 atoms, 10 bands, 434 irreducible k-points): 4 s on 4 vCPUs (Intel Xeon).", "Together these used 2.4 vCPU-hours."]}}